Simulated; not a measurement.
{"formula": "CaIr3Sn2", "space_group": "P6/mmm", "property": "optical response and colour of a metal", "method": {"name": "r²SCAN", "program": "dft", "known_error": "In our tests on 21 metals, its reflectance near 633 nm missed the measured one by 4 percentage points in the median, but by 19 to 28 in copper, TiN and AuAl₂, and in an earlier test by 38 in VN."}, "notes": ["The spectrum is that of independent particles, without local fields or spin–orbit coupling. The free electrons' damping isn't calculated, but taken as 0.1 eV. The transitions between bands are smeared by 0.1 eV, and their lifetimes, which would smooth peaks and dips, are left out.", "A reflectance is a flat surface's at normal incidence, and the colour is that of its mirror reflection in daylight. They and ε are means over polarisations. The film is free-standing and has that mean ε, and the sunlight is AM1.5G. The sphere is far smaller than the wavelength, and a value for a range is a mean over photon energy. The dip is the lowest clear local minimum from 390 to 750 nm, and its place is only rough.", "The lowest plasmon is taken as the first energy at which ε₁ rises through zero with an ε₂ under 2, or under 5 if that zero is sharp. The strongest peak of energy loss can lie far higher. Over 8 eV ε₁ often grazes zero, so the plasmon can be many eV wide, and another zero could have counted. Its energy hasn't been tested against measurement."], "values": {"unscreened_plasma_energy_of_free_electrons_eV": 5.3, "least_unscreened_plasma_energy_over_polarisations_eV": 2.74, "polarisation_of_plasmon_and_onset": "along c", "lowest_plasmon_eV": 15.19, "interband_onset_eV": null, "reflectance_percent": {"450 nm": 44, "550 nm": 60, "633 nm": 62, "650 nm": 61}, "permittivity_at_633_nm": {"ε1": -5.3, "ε2": 17}, "dip_in_reflectance": {"wavelength_nm": 670, "reflectance_percent": 60}, "interband_ε2": {"0.5 eV": 33, "0.75 eV": 40, "1 eV": 33, "1.25 eV": 21, "1.5 eV": 14, "2 eV": 16, "3 eV": 8.1, "5 eV": 5.2}, "plasmonic_quality_−ε1/ε2_at_633_nm": 0.31, "colour_CIELAB": {"L*": 81, "a*": 0, "b*": 14, "C*": 14}, "sunlight_absorbed_by_an_opaque_piece_percent": 38, "daylight_through_a_10_nm_film_percent": 35, "width_of_hyperbolic_range_eV": 0.0, "absorption_of_a_small_sphere_in_water_um2_per_um3": {"400 to 700 nm": 23, "700 to 1350 nm": 4.8}, "mean_interband_ε2_from_800_to_2500_nm": 28}, "structure": {"cell": {"a": 5.769, "c": 4.117}, "sites": [["Ca", "1a", 0, 0, 0], ["Ir", "3g", 0.5, 0, 0.5], ["Sn", "2c", "1/3", "2/3", 0]], "relaxed_in": "r²SCAN", "starting_structure": "a calculated one from the Alexandria database"}, "ground_state": {"method": "r²SCAN", "program": "dft", "energy_above_hull_meV_per_atom": 141, "magnetic_order": "none"}, "notes_on_the_results": {"notes": ["The free electrons' plasma energy is 5.30 eV (2.7 across c and 8.3 along c). The plasmon is given for light polarised along c, where the crystal conducts best. That polarisation's ε₁ first rises through zero at 4.69 eV, but with an ε₂ of 4.1 that is too damped to count as a plasmon. With such a loss a zero counts only if its width is under a fifth of its energy, and this one's width is 0.96 eV. The lowest zero that is sharp, or has little loss, is the plasmon at 15.19 eV.", "Up to 8 eV, the mean ε₂ of the transitions between bands has a local peak of 7.7 at 5.7 eV. For light polarised along c, the ε₂ of the transitions between bands is already over 1 at 0.3 eV, the lowest energy that is looked at, so no onset is given. A clear window, in which it stays under 1 just above the plasmon, is looked for only where the plasmon lies under 5 eV.", "At 633 nm, by axis, ε is 0.56 + 20i across c and −17 + 10i along c. Depending on the polarisation, it reflects 53% across c and 79% along c, a contrast of 26 points.", "Between 0.5 and 5 eV, a small sphere of it in water absorbs with its most prominent peak at 4.33 eV, where its cross-section for each volume is 56 μm² per μm³ and ε is −2.2 + 5.3i for the polarisation that absorbs most. The sphere's plasmon needs ε₁ near −3.5 and a small ε₂.", "From 2.56 eV to 4.68 eV, ε₁ is negative for one polarisation and positive for another, and that is the widest of several such stretches. But to count as hyperbolic it has to be larger in size than ε₂ in both, and no such range is 0.05 eV wide. Within that stretch it comes nearest at 4.38 eV, where ε is 2.1 + 5.3i across c and −2.0 + 5.1i along c."]}, "run_times": {"this_property": ["r²SCAN single point with independent-particle optics (6 atoms, 704 k-points, 101 bands, k·p interpolation between the k-points): 78 s on 4 vCPUs (Intel Xeon)."]}}